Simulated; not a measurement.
{"property": "capture of carriers at a defect's level", "host": "4H-SiC", "formula": "SiC", "space_group": "P6_3mc", "defect": "Cl on a site of C next to vanadium (V, which isn't a vacancy) on a site of Si", "symbol": "Cl_C–V_Si", "level": "(+1/0)", "lies_on": "the quasi-cubic site of C and the quasi-cubic site of Si", "series": ["Capture at the levels of Cl_C–V_Si in 4H-SiC", "Capture at the (+1/0) level of Cl_C in 4H-SiC, alone and with a neighbouring defect", "Capture at the (+1/0) level of V_Si in 4H-SiC, alone and with a neighbouring defect"], "method": "Every value is calculated by DFT, and not measured, in our plane-wave PAW DFT code. Each is under its method's name: the screened hybrid HSE06; DD-r²SCAN, which is r²SCAN with a share of 1/ε∞ = 0.151 of unscreened exact exchange; the middle-range hybrid HISS; or plain r²SCAN, whose gap is too narrow. The cell has 160 sites, on r²SCAN's lattice, with a shifted 2×2×2 k-mesh and smooth cutoffs centred on 390 eV (HSE06, DD-r²SCAN, HISS and r²SCAN). Each charge's start came from a search of many sites, shapes and spins in r²SCAN and HSE06, on an earlier build. HSE06 relaxed those starts. To find two states that a downhill path joins, one charge's structure is then given the other charge and relaxed. Each method relaxed both states at those spins, and followed each along the line through the minima, with closed shells kept unpolarised. Lower electronic states were searched for at both minima's structures, and not at the other points. The points take a looser SCF tolerance than the default, which moved a test's energy by under 0.2 meV. Where the carrier leaves its orbital on the defect, the difference of the two curves is extended as a straight line. Levels have Kumagai and Oba's correction (Phys. Rev. B 89, 195205), and count from that method's own band edges. The ions beyond the cell are added, as a second vibration that a point charge displaces, to the relaxation energies, Huang–Rhys factors, light, barriers and cross-sections. Cross-sections follow Alkauskas, Yan and Van de Walle (Phys. Rev. B 90, 075202), on each method's anharmonic curves. All take HSE06's electron–phonon coupling with the bands within 26 meV of the edge, uncorrected for the cell's charge, and a point charge's Sommerfeld factor at HSE06's harmonic mean mass. That analysis is by our own code. There is no spin–orbit coupling, dispersion term, vibrational entropy or narrowing of the gap by vibrations.", "lab_check": {"result": "This kind missed most of the marks that were set before it was compared with measurements. Only its levels passed. The figures are HSE06's, mostly for Si, Ge and GaN, and no gate oxide or silicon nitride was checked.", "levels": "Passed in HSE06 and DD-r²SCAN, and missed in the other two. 55 of 57 were found, and missed by 0.13 eV on average (10% of the gap), and by up to 0.67. DD-r²SCAN's missed by 0.13, HISS's by 0.18 and r²SCAN's by 0.28. Differences within a host missed by 0.14 eV, which is 90% of their mean size, though those over 0.2 eV had the right sign in 93% of pairs. The only three in oxides (Ga₂O₃ and ZnO) were all about 0.4 eV too shallow (34 to 71% of their depth). HSE06's gaps of GaN and AlN are 8% too narrow, and the other hybrids' 5 to 16% too wide. Oxides' gaps may be further off.", "relaxation_energies": "Missed. 20 were too large by 0.17 eV on average (53% of the measured mean), as an offset and not a factor, and the other hybrids' were larger still. In GaN about 0.07 eV of that comes from how the measured ones are defined. Changes within a host were good to 28%, and those over 0.1 eV had the right sign in 96% of pairs. Ten phonon energies were 37% too low, largely as they leave out the ions beyond the cell.", "light": "Missed. All 16 energies were too low, by 0.45 eV on average (17%; DD-r²SCAN's missed by 12% and HISS's by 11%) and by up to 1.3 in ZnO, though changes over 0.2 eV within a host all had the right sign. Ten widths in GaN were within 11% on average, but their order was unreliable.", "cross_sections": "Missed badly. 30 of 44 got a value. The 16 that release under three times their relaxation energy were off by a median factor of 10, and by up to 10⁵. The other 14 were off by a median factor of about 6,000, and by up to 10¹⁰ or more, nearly all too low, as were all 7 at attractive centres.", "barriers": "Missed. The cross-sections' own had a value for only 11, which missed by 0.02 eV on average, or as much as their size. Of the 16 classical barriers on the curves, 8 were under 0.1 eV, and the rest were 0.12 to 2.3 eV. So a high barrier or a small cross-section here doesn't show that the real capture is slow."}, "known_error": "A random sample, of 69 levels of 25 defects, was repeated in HSE06 in a cell about twice as large, at one k-point. In gaps over 2 eV the levels moved by 0.3% of the gap on average, the relaxation energies by 1.5% of their mean and the barriers by 5% of theirs. In narrower gaps those were 1.3%, 7% and 27%, the last mostly in a few cases. Cross-sections typically moved under twofold, but at worst by over 10⁵ (in Ge). By the later, fuller set of those repeats, about one in nine distances between the minima, and one in seven Huang–Rhys factors, moved by 10% or more. Searching 26 crossings in all coordinates changed their barriers by about 20% of their mean, and lowered 5 by over 0.1 eV. In a small cell, VASP's HSE06 repeated 172 sums of the two relaxation energies to 0.3% of their mean in the wider gaps, and to 0.5% in the narrower. In one more it ended in another electronic state, and was 55% higher. A barrier that rests on an extended curve is rough. Searching 61 defects again, with three times the random moves, found a lower state at 7 of their 183 stable charges (4%).", "definitions": "Q is the mass-weighted distance along the straight line from the higher charge's minimum (x = 0) to the lower's (x = 1). A charge's relaxation energy is its energy at the other's structure above its own minimum. Its phonon energy is from the cell's curvature along Q about that minimum, and its Huang–Rhys factor counts the phonons in its relaxation. A barrier on the curves is the least classical energy at which the two states meet, with the carrier at its band's edge. Tunnelling or a crossing off the line can make a real activation energy far lower, and a repulsive centre's field adds to it. Marcus's is (released − λ)²/4λ, for the mean relaxation energy λ, where the two are within twofold. A capture is inverted if it releases more than the final charge's relaxation energy. Light's energies are vertical ones, between the level and that band's edge. They're given where they lie in the gap and both charges keep the carrier on the defect, and don't show that it glows. A width is at half height, for a Gaussian. It takes one vibration along the line for all those in the cell, and so is narrower than they would give wherever soft and stiff ones both take part. A cross-section is for direct capture by many phonons alone, into one final structure, and is the coefficient over √(3kT/m), with the density-of-states mass. It leaves out capture through excited or hydrogen-like states, other vibrations, Auger capture and light, so a real one can be far larger. The carrier is taken to be in its band, though many oxides trap holes by themselves. A host's atom between the sites, with an empty site beside it, has sometimes just swung aside by about 1 Å, with its bonds whole. A small v is a vacancy.", "notes_with_values_in_HSE06_unless_they_name_another_method": ["Some of these results are doubtful; see the notes after them."], "band_gap_eV": {"HSE06": 3.14, "DD-r²SCAN": 3.5, "HISS": 3.68, "r²SCAN": 2.61}, "level_above_valence_band_eV": {"HSE06": 2.67, "DD-r²SCAN": 2.87, "HISS": 3.09, "r²SCAN": 2.26}, "distance_between_the_minima_u½Å": {"HSE06": 1.04, "DD-r²SCAN": 1.05, "HISS": 1.09, "r²SCAN": 0.97}, "longest_move_of_an_atom_Å": {"HSE06": 0.14, "DD-r²SCAN": 0.13, "HISS": 0.13, "r²SCAN": 0.14}, "part_of_each_relaxation_energy_from_ions_beyond_the_cell_eV": 0.09, "states": [{"charge": 1, "net_spin_μB": 3, "structure_in_HSE06": "One V lies 0.60 Å from a 4-fold site of Si, with 4 C at 1.98 to 2.44 Å and 1 Cl at 2.35 Å. One Cl lies on a 4-fold site of C, with 3 Si at 2.24 to 2.55 Å and 1 V at 2.35 Å. Those two atoms are 2.35 Å apart.", "relaxation_energy_eV": {"HSE06": 0.46, "DD-r²SCAN": 0.52, "HISS": 0.59, "r²SCAN": 0.4}, "phonon_energy_meV": {"HSE06": 49, "DD-r²SCAN": 53, "HISS": 56, "r²SCAN": 47}, "Huang_Rhys_factor": {"HSE06": 8.3, "DD-r²SCAN": 8.8, "HISS": 9.7, "r²SCAN": 7.2}}, {"charge": 0, "net_spin_μB": 2, "structure_in_HSE06": "One Cl lies on a 4-fold site of C, with 3 Si at 2.23 to 2.69 Å and 1 V at 2.35 Å. Those two atoms are 2.35 Å apart. Of the host's other atoms, these have drawn together: Si–Si from 3.08 to 2.45 Å and Si–Si from 3.08 to 2.43 Å.", "relaxation_energy_eV": {"HSE06": 0.28, "DD-r²SCAN": 0.33, "HISS": 0.38, "r²SCAN": 0.23}, "phonon_energy_meV": {"HSE06": 47, "DD-r²SCAN": 52, "HISS": 55, "r²SCAN": 44}, "Huang_Rhys_factor": {"HSE06": 4.7, "DD-r²SCAN": 5.4, "HISS": 6.0, "r²SCAN": 4.0}}], "electron_capture": {"reaction": "Cl_C–V_Si(+1) + e⁻ → Cl_C–V_Si(0)", "centre": "attractive", "energy_released_eV": {"HSE06": 0.47, "DD-r²SCAN": 0.63, "HISS": 0.59, "r²SCAN": 0.35}, "barrier_rests_on_an_extended_curve_in": "DD-r²SCAN", "barrier_on_the_curves_eV": {"HSE06": 0.07, "HISS": 0.09, "r²SCAN": 0.03}, "Marcus's_barrier_eV": {"HSE06": 0.01, "DD-r²SCAN": 0.03, "HISS": 0.01, "r²SCAN": 0.0}, "emitted_light_eV": {"HSE06": 0.19, "DD-r²SCAN": 0.3, "HISS": 0.21, "r²SCAN": 0.11}, "absorbed_light_that_frees_the_carrier_eV": {"HSE06": 0.93, "DD-r²SCAN": 1.15, "HISS": 1.17, "r²SCAN": 0.74}, "doubts_on_the_cross_section": "A value over 1.2e-13 cm² passes what s-wave scattering allows at 300 K, so it only shows that the capture is very fast.", "direct_multiphonon_cross_section_at_300_K_cm²": {"HSE06": 1.8e-13, "DD-r²SCAN": 8.5e-14, "HISS": 1.5e-13, "r²SCAN": 2.4e-13}, "its_range_among_the_hybrids_in_decades": 0.3, "in_HSE06": {"coupling_eV_per_u½Å": 0.14, "coupling_taken_at": "Cl_C–V_Si(0)", "Sommerfeld_factor_at_300_K": 9.5, "coefficient_at_300_K_cm³_per_s": 3.5e-06, "cross_section_cm²": {"150 K": 3.3e-13, "450 K": 1.3e-13}, "its_activation_energy_near_300_K_eV": -0.02}}, "hole_capture": {"reaction": "Cl_C–V_Si(0) + h⁺ → Cl_C–V_Si(+1)", "centre": "neutral", "energy_released_eV": {"HSE06": 2.67, "DD-r²SCAN": 2.87, "HISS": 3.09, "r²SCAN": 2.26}, "barrier_rests_on_an_extended_curve_in": "HSE06, DD-r²SCAN, HISS and r²SCAN", "barrier_on_the_curves_eV": {"HISS": "over 2.5"}, "Marcus's_barrier_eV": {"HSE06": "over 2.5", "DD-r²SCAN": "over 2.5", "HISS": "over 2.5", "r²SCAN": "over 2.5"}, "emitted_light_eV": {"HSE06": 2.21, "DD-r²SCAN": 2.35, "HISS": 2.51, "r²SCAN": 1.86}, "its_width_at_0_K_eV": {"HSE06": 0.45, "DD-r²SCAN": 0.48, "HISS": 0.51, "r²SCAN": 0.43}, "absorbed_light_that_frees_the_carrier_eV": {"HSE06": 2.95, "DD-r²SCAN": 3.2, "HISS": 3.47, "r²SCAN": 2.49}, "doubts_on_the_cross_section": "In HSE06 the capture releases over three times its relaxation energy, where one vibration gives far too little, and other routes usually take over.", "direct_multiphonon_cross_section_at_300_K_cm²": {"HSE06": "under 1e-24", "DD-r²SCAN": "under 1e-24", "HISS": "under 1e-24", "r²SCAN": "under 1e-24"}, "in_HSE06": {"coupling_eV_per_u½Å": 0.0052, "coupling_taken_at": "Cl_C–V_Si(+1)", "Sommerfeld_factor_at_300_K": 1.0}}, "agreement_between_methods": {"the_level_lies": {"in the gap's upper half": "HSE06, DD-r²SCAN, HISS and r²SCAN"}, "the_lower_barrier_on_the_curves_is": {"the electron's": "HSE06, DD-r²SCAN, HISS and r²SCAN"}, "the_electron's_capture_is": {"inverted": "HSE06, DD-r²SCAN, HISS and r²SCAN"}, "the_hole's_capture_is": {"inverted": "HSE06, DD-r²SCAN, HISS and r²SCAN"}, "range_of_λ_among_the_hybrids_as_percent_of_its_mean": 27}, "atoms_in_HSE06": {"orbital_that_takes_the_carrier": "By Löwdin's projections at x = 0.5 and one k-point, which can make like atoms differ, it has 36% on Si3 (mostly p), and 24% on the half of the atoms that is furthest from the defect.", "bonds_and_near_distances_that_change_most_Å_from_+1_to_0": ["Si5–Si3 2.605 → 2.427", "Si6–Si3 2.617 → 2.446", "Si3–Cl1 2.555 → 2.688", "Si5–C6 1.890 → 1.944", "Si6–C7 1.889 → 1.941", "Si4–C5 1.869 → 1.843"], "columns": "atom | place at x = 0, in Å from the defect's middle | move to x = 1, in Å | moments at x = 0 and 1, in μB | Bader charges likewise", "nearest_atoms": ["V1 | 0.00 0.00 -1.17 | 0.00 0.00 0.01 | 1.69 1.69 | 1.50 1.50", "Cl1 | 0.00 0.00 1.17 | 0.00 0.00 0.01 | 0.07 0.05 | -0.87 -0.87", "C1 | -1.71 0.98 -1.27 | 0.00 0.00 0.00 | 0.02 0.02 | -2.66 -2.67", "C2 | 0.00 -1.97 -1.27 | -0.01 0.00 -0.01 | 0.02 0.02 | -2.66 -2.67", "C3 | 1.72 0.99 -1.27 | -0.01 0.00 -0.01 | 0.02 0.02 | -2.67 -2.67", "Si1 | -1.80 -1.04 2.02 | 0.01 0.01 -0.01 | 0.02 0.01 | 2.83 2.83", "Si2 | 0.01 2.08 2.03 | 0.00 0.00 -0.01 | 0.02 0.01 | 2.83 2.83", "C4 | 0.01 0.00 -3.61 | 0.00 0.00 -0.01 | 0.02 0.02 | -2.79 -2.80", "Si3 | 2.05 -1.18 2.13 | 0.12 -0.07 0.04 | 0.28 0.00 | 2.43 1.98", "C5 | 1.54 -2.73 1.28 | -0.03 -0.01 -0.02 | 0.04 0.00 | -2.92 -2.94", "Si4 | 0.01 -3.57 1.95 | 0.00 0.00 -0.01 | 0.02 0.00 | 2.87 2.87", "Si5 | 3.11 -3.56 1.95 | 0.00 0.08 0.01 | 0.08 0.00 | 2.83 2.79", "Si6 | 4.65 -0.91 1.95 | -0.06 -0.04 0.01 | 0.07 0.00 | 2.83 2.80", "C6 | 3.09 -5.33 1.31 | 0.00 0.02 0.01 | 0.02 0.00 | -2.86 -2.85", "C7 | 6.18 -0.01 1.31 | -0.01 -0.01 0.01 | 0.01 0.00 | -2.86 -2.85"]}, "curves_in_HSE06": {"columns": "x | Q in u½Å | the cell's energy in eV above its own minimum, of Cl_C–V_Si(+1) | of Cl_C–V_Si(0). Brackets mark a point that the curve leaves out, as one charge's electrons are changing their state there or before it, and a dash one that wasn't obtained.", "points": ["-3.24 | -3.35 | 2.623 | –", "-2.68 | -2.78 | 1.648 | –", "-1.58 | -1.64 | 0.521 | (0.881)", "-0.65 | -0.67 | 0.110 | 0.397", "0.00 | 0.00 | 0.000 | 0.189", "0.25 | 0.26 | 0.020 | 0.119", "0.50 | 0.52 | 0.084 | 0.059", "0.75 | 0.78 | 0.198 | 0.016", "1.00 | 1.04 | 0.368 | 0.000", "1.75 | 1.82 | 1.260 | 0.212", "2.22 | 2.30 | (2.146) | 0.641", "2.72 | 2.81 | (3.401) | 1.433", "3.20 | 3.32 | (4.995) | 2.634"]}, "host_crystal": {"primitive_cell_Å": ["3.0779 0.0000 0.0000", "-1.5390 2.6655 0.0000", "0.0000 0.0000 10.0772"], "supercell_matrix": [[0, 4, 0], [2, -1, -1], [-5, -2, 0]], "nearest_image_Å": 12.3, "means_over_directions_in_r²SCAN": {"optical_permittivity": 6.64, "static_permittivity": 10.0, "mean_longitudinal_optical_phonon_meV": 121}, "masses_of_one_band_and_valley_in_HSE06": {"electron": {"density_of_states": 0.35, "harmonic_mean": 0.34}, "hole": {"density_of_states": 1.6, "harmonic_mean": 0.68}}}, "notes_on_the_results": {"notes_with_values_in_HSE06_unless_they_name_another_method": ["In the search for starts Cl_C–V_Si(+1) had another spin within 0.1 eV, so its spin is undecided.", "In the search for starts Cl_C–V_Si(0) had another spin within 0.1 eV, so its spin is undecided.", "At the other charge's structure Cl_C–V_Si(0) has a lower electronic state than the one whose values are given: by 0.08 eV in HISS (net spin 4 μB).", "In HSE06 part of the carrier's orbital lies far from the defect's middle, so its values may depend on the cell's size."]}, "run_times": ["HSE06 relaxation and search for lower electronic states in our DFT code, 3 runs (160 atoms): 25 to 35 s each on one H100.", "HSE06 in our DFT code: both charges' relaxations, the points of both curves, and the searches for lower electronic states (160 atoms): 233 s on one H100.", "HSE06 relaxation of the perfect supercell, and band edges in the primitive cell, in our DFT code (160 atoms): 12 s on one H200.", "HSE06 electron–phonon couplings with the band edges in our DFT code (160 atoms): 125 s on one H100.", "DD-r²SCAN in our DFT code: both charges' relaxations, the points of both curves, and the searches for lower electronic states (160 atoms): 294 s on one H100.", "DD-r²SCAN relaxation of the perfect supercell, and band edges in the primitive cell, in our DFT code (160 atoms): 15 s on one H100.", "HISS in our DFT code: both charges' relaxations, the points of both curves, and the searches for lower electronic states (160 atoms): 454 s on one H100.", "HISS relaxation of the perfect supercell, and band edges in the primitive cell, in our DFT code (160 atoms): 33 s on one H200.", "r²SCAN in our DFT code: both charges' relaxations, the points of both curves, and the searches for lower electronic states (160 atoms): 1,215 s on 32 vCPUs (Intel Xeon 6975P-C).", "r²SCAN relaxation of the perfect supercell, and band edges in the primitive cell, in our DFT code (160 atoms): 17 s on 32 vCPUs (AMD EPYC)."]}